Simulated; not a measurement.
{"fragment": "CH3O", "formula": "CH3O", "face": "Rh(111)", "about": "Part of a network of reactions for the thermal atomic layer deposition of Rh on itself. The slab was cut from the crystal at rev-vdW-DF2's lattice (a = 3.811 Å), and is 6.6 Å thick, with its lowest 50% of atoms held. In rev-vdW-DF2's tests of this slab with Cl, CO and an adatom, a finer k-mesh than the energies' moved an energy of adsorption by up to 0.01 eV (0.6%), a wider cell (where the site was the same) by 0.04 eV (2.1%), and more held layers by 0.06 eV (3.0%), where the percentages are of those energies' mean size. The clean slab has no moment in rev-vdW-DF2, but r²SCAN+rVV10 has a magnetic state that is 3 meV an atom lower, which isn't used.", "method": "Plane-wave PAW DFT. rev-vdW-DF2 made the structures and vibrations, from starts that learned potentials proposed, and r²SCAN+rVV10, optB88-vdW and RPBE are single points on those structures. optB88-vdW is close kin to rev-vdW-DF2, so their agreement shows little, and RPBE has no dispersion, so it binds large fragments too weakly. A star marks what is adsorbed. Each fragment is alone in its cell on a clean face, where a film that grows is crowded and rough. Energies are electronic, with no zero-point energy unless they say so. The slab is Rh64, with its lowest 32 atoms held, in a cell of 1.01 nm² by 22.5 Å, with a dipole correction. Its k-mesh is 2×2 shifted for structures and 3×3 shifted for energies, which are extrapolated from a Gaussian smearing of 0.2 eV. Each energy had a search for lower electronic states. rev-vdW-DF2's also tested for a magnet, and the other methods have spin only where it found one. Free molecules and solids were relaxed in rev-vdW-DF2 too, in cells and meshes of their own, and each method has one cutoff for them and the slab. Atoms count as bonded within 1.22 times the sum of their covalent radii plus 0.1 Å, and hollows of different stacking aren't told apart. Wavenumbers are with the slab held still, so by the reduced mass the stretch of a bond to one of its atoms is too low, by up to about half where that atom is much the lighter.", "search": "The learned potential PET-MAD relaxed 40 starts, which were made by docking it at random sites. It then tried 16 changes to the lowest. Another learned potential relaxed 96 more starts. DFT relaxed 5 of the proposed structures.", "known_errors": ["Against 9 binding energies of H, O and small molecules on Ru, Rh and Ir, derived from measurements, the mean absolute error was 0.33 eV (29% of the mean size) in rev-vdW-DF2, 0.49 (43%) in r²SCAN+rVV10, 0.33 (29%) in optB88-vdW and 0.29 (25%) in RPBE. In rev-vdW-DF2, all of them were too strong. RPBE's error is mostly that of NH₃ and two alkanes, which it binds too weakly or not at all. In rev-vdW-DF2, 7 differences between them of over 0.2 eV (0.61 on average) were 25% off, and 100% had the right sign. So rev-vdW-DF2 missed our pass mark (0.2 eV and 25%, with differences under 50% off and 85% right in sign). Trends between faces are barely tested. No measured case had a halogen, a precursor or a large ligand, or was on Mo or a compound.", "A random 75 early fragments were searched again, about three times as hard and from another seed. In rev-vdW-DF2 that found a state over 0.1 eV lower (3% of a mean formation energy) in 6 of them, by at most 0.8 eV. The larger ones among them had had about 50 to 65 starts on PET-MAD, where later ones have 112."], "first_starts_that_became_something_else_on_PET-MAD": {"HCO* + 2 H*": 2, "CO* + 3 H*": 1}, "formation_energy_eV": {"reaction": "CH4(g) + H2O(g) → CH3O* + 1.5 H2(g)", "rev-vdW-DF2": 0.84, "r²SCAN+rVV10": 0.79, "optB88-vdW": 0.76, "RPBE": 1.68, "range": "0.92 eV, 90% of their mean size (0.08 eV without RPBE)", "signs": "agree"}, "in_rev-vdW-DF2": {"bonded": "O to 3 Rh", "bonds_to_the_slab_Å": {"O5–Rh(s)": [2.13, 2.14, 2.14]}, "own_bonds_Å": {"C1–H2": 1.1, "C1–H3": 1.1, "C1–H4": 1.1, "C1–O5": 1.44}, "bader_charge_e": -0.4, "bader_charges_e": {"C1": 0.47, "H2": 0.04, "H3": 0.03, "H4": 0.04, "O5": -0.98}, "work_function_eV": {"clean": 5.43, "with_it": 4.82}, "d_band_centre_of_the_bonded_atoms_when_clean_eV": -1.77, "largest_move_of_a_slab_atom_Å": 0.06, "wavenumbers_cm-1": "85 89 145 288 307 313 973 1120 1121 1401 1423 1425 2929 3012 3013", "poses_and_their_eV_above_it_on_the_structures_mesh": [["O to 3 Rh", 0.0], ["O to 3 Rh", 0.17], ["O to 2 Rh", 0.18], ["O to 2 Rh", 0.2], ["O to 1 Rh", 0.46]], "structure_Å": "C1 0.00 0.00 2.89; H2 0.90 -0.52 3.24; H3 -0.90 -0.52 3.24; H4 0.00 1.04 3.24; O5 0.00 0.00 1.45; Rh(s) 0.01 -1.60 0.04; Rh(s) -1.37 0.79 0.04; Rh(s) 1.39 0.79 0.04"}, "run_times": ["a search for a fragment's poses with the learned potential PET-MAD (69 atoms): 113 s on 16 vCPUs (AMD EPYC).", "relaxations with a learned potential, and not DFT (69 atoms): 16 s on one shared H100.", "rev-vdW-DF2 relaxation of a slab, 6 runs (64 to 69 atoms): 27 to 84 s each on 16 vCPUs (AMD EPYC).", "rev-vdW-DF2 single point on a slab, with a search for lower electronic states, 3 runs (64 to 69 atoms): 21 to 254 s each on 16 vCPUs (AMD EPYC).", "r²SCAN+rVV10 single point on a slab, with a search for lower electronic states, 2 runs (64 to 69 atoms): 103 to 133 s each on 16 vCPUs (AMD EPYC).", "optB88-vdW single point on a slab, with a search for lower electronic states, 2 runs (64 to 69 atoms): 43 to 54 s each on 16 vCPUs (AMD EPYC).", "RPBE single point on a slab, with a search for lower electronic states, 2 runs (64 to 69 atoms): 26 to 54 s each on 16 vCPUs (AMD EPYC).", "rev-vdW-DF2 force constants of an adsorbate by finite differences in the DFT code (69 atoms): 310 s on 16 vCPUs (AMD EPYC)."]}